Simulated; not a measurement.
{"formula": "Nb9Mo7", "space_group": "Pm-3m", "property": "orbital make-up of the electronic states", "method": {"name": "r²SCAN, with Löwdin's projections of the states", "program": "our DFT code", "known_error": "In our tests on 61 crystals, our DFT code and VASP agreed within 0.05 eV on a centre and 1 point on a share nine times in ten, but another choice of orbitals often changes a share by 10 to 60% of itself, and typically moves a centre by 0.1 eV, or by 0.3 for an early metal's d and 0.7 for a metal's p."}, "notes": ["Our DFT code projects the states on free atoms' orbitals, made orthogonal by Löwdin's method, and our own script averages over energy, so counts and shares are approximate.", "A shell's centre is the mean energy of the middle 80% of its filled states, over all its element's atoms, and its marks are the means around their 10% and 90% points. Its count includes its share of the bonds, so a formally empty shell has one too.", "Energies are from the Fermi level, and states are counted down to −17 eV. A shell may have gaps between its marks, so its centre is a mean and needn't be a level. Weight in a distant band can pull a mark far out, and the centre too.", "Densities of states are of both spins, and are converged to about 5%, except beside narrow peaks and in dips. Those at the Fermi level are averaged over about 0.1 eV, so beside a steep edge they take in its tail.", "The rest of the states lies in shells that aren't named, such as most elements' outer s, or in no orbital, as between the atoms. Most metals' empty p shells aren't projected on, so their neighbours' counts and shares take in part of that weight."], "structure": {"cell": {"a": 6.457}, "sites": [["Nb", "1a", 0, 0, 0], ["Nb", "8g", 0.2518, 0.2518, 0.2518], ["Mo", "1b", 0.5, 0.5, 0.5], ["Mo", "3c", 0, 0.5, 0.5], ["Mo", "3d", 0.5, 0, 0]], "relaxed_in": "r²SCAN", "starting_structure": "a calculated one from the Open Quantum Materials Database"}, "values": {"filled_shells": {"Nb 4d": {"electrons_per_atom": 4.2, "centre_eV": -1.99, "lower_mark_eV": -3.7, "upper_mark_eV": -0.5}, "Mo 4d": {"electrons_per_atom": 5.3, "centre_eV": -1.95, "lower_mark_eV": -3.6, "upper_mark_eV": -0.5}}, "states_at_the_fermi_level_per_eV_per_atom": 0.61, "mean_states_per_eV_per_atom_in_ranges_from_the_fermi_level": {"−1.5 to 0 eV": 1.27, "−0.3 to 0 eV": 0.87, "0 to 0.3 eV": 0.6, "0 to 1.5 eV": 0.48}, "shares_at_the_fermi_level_percent": {"Nb 4d": 43, "Mo 4d": 39, "the rest": 18}, "states_at_the_fermi_level_per_eV_per_atom_of_its_element": {"Nb 4d": 0.46, "Mo 4d": 0.54}}, "ground_state": {"method": "r²SCAN", "program": "our DFT code", "energy_above_hull_meV_per_atom": 11, "magnetic_order": "none"}, "notes_on_the_results": {"notes": ["Within 1.5 eV of the Fermi level the density of states, per eV and atom and averaged over about 0.1 eV, is highest (1.82) at −0.70 eV. It stays above half of that from −2.33 to −0.18 eV, which reaches beyond those 1.5 eV. Within 1.5 eV of the Fermi level it is lowest (0.35) at +1.15 eV."]}, "run_times": {"this_property": ["Our DFT code, r²SCAN single point with density of states (16 atoms, 6×6×6 k-mesh, 10×10×10 k-mesh for the density of states): 13 s on 16 vCPUs (AMD EPYC)."]}}